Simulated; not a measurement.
{"formula": "Ga2AsP", "space_group": "I-42d", "property": "point defect", "of": {"defect": "C on As's site"}, "method": {"name": "r²SCAN supercell at one k-point, searched from several starting structures in PBEsol, corrected for its size, and set against HSE06's band edges", "program": "VASP 6.6.1, with our DFT code for the band edges and the permittivity, and pydefect 0.10.1 for the correction", "known_error": "Twenty-four acceptors' levels were 0.26 eV from measured ones on average, and mostly too deep; formation energies were 0.5 eV off for Schottky and Frenkel pairs, nearly all in halides, and a like calculation of neutral oxygen vacancies was 0.8 eV off."}, "notes": ["Charges from +1 to −1 were calculated, in a supercell of 48 atoms whose images lie 10.4 Å apart. There, at one mean-value k-point, away from Γ, VASP relaxed ten defect structures with PBEsol, and then, with r²SCAN, the best at each charge that the defect held. A relaxation stops, often at its first step in the second functional, once it is predicted to gain under 4 meV more in the first or 8 meV in the second, and that gain is counted. One that runs out of steps may have up to 50 meV left. The size correction (after Kumagai and Oba) uses a static permittivity of 12.3 to 12.4 by axis.", "Only the nearest neighbours are listed, so longer bonds may be left out.", "The remaining notes are on the crystal's structure and ground state.", "The gap in r²SCAN is typically 20 to 30% too narrow, by our tests."], "caution": "Some of these results are doubtful; see the notes after them.", "structure": {"cell": {"a": 5.558, "c": 11.104}, "sites": [["Ga", "8d", 0.2621, 0.25, 0.125], ["As", "4a", 0, 0, 0], ["P", "4b", 0, 0, 0.5]], "relaxed_in": "r²SCAN", "starting_structure": "a calculated one from the Alexandria database"}, "values": {"host_band_gap_eV": 2.05, "stable_charges": [0, -1], "transition_levels": [{"charges": "0/-1", "above_valence_band_eV": 0.04, "below_conduction_band_eV": 2.02, "kind": "shallow acceptor"}], "formation_energy_with_fermi_level_at_valence_band_top_eV": {"0": 2.3, "-1": 2.34}, "formation_energy_with_fermi_level_in_mid_gap_eV": 1.31, "growth_for_these_energies": {"favours_the_defect": "most", "chemical_potentials_from_elements_at_0_K_eV": {"C": 0.0, "As": -0.91}, "in_equilibrium_with": ["elemental C", "elemental Ga", "solid GaAs from the Materials Project"]}}, "ground_state": {"method": "r²SCAN", "program": "our DFT code", "energy_above_hull_meV_per_atom": 3, "magnetic_order": "none"}, "notes_on_the_results": {"notes": ["Aligned by the mean electrostatic potential, HSE06's valence-band top lies 0.20 eV below r²SCAN's, and its conduction-band bottom 0.22 eV above r²SCAN's, whose gap is 1.63 eV with the supercell's settings. Unless it is said below, a deep level stays put while those edges move, so its depth changes by that edge's shift.", "The level (0/−1) is shallow: no deeper state of its hole was found by a search that began in PBEsol, and a hydrogen-like model with a calculated band mass of 0.4 free-electron masses binds it by roughly 0.036 eV.", "At a charge of −1, it has 4 Ga at 2.05 Å, where As had 4 Ga at 2.45 Å.", "These energies put the crystal 3 meV per atom above its competing phases of other formulas, which is within the functional's error, so it is taken as level with them, which narrows the chemical potentials' range or fixes them.", "With the Fermi level at the valence-band top, the formation energy is 3.65 eV at a charge of +1. By these runs that charge is never stable, and in a larger cell the defect may not keep it.", "The remaining notes are on the crystal's structure and ground state.", "An estimate puts this formula's other structure higher. It rests on a stored DFT result in our DFT code's r²SCAN+rVV10, shifted by a fit to the scale of our DFT code's r²SCAN. Only the shift depends on a structure that a learned potential relaxed."]}, "run_times": {"this_property": ["Our DFT code, r²SCAN single point (8 atoms, 75 k-points): 8 s on 4 vCPUs (Intel Xeon).", "Our DFT code, HSE06 single point with band energies (8 atoms, 75 k-points, bands at 3 k-points): 26 s on 16 vCPUs (AMD EPYC).", "Our DFT code, r²SCAN single point with band energies (8 atoms, 147 k-points, bands at 4 k-points): 10 s on 4 vCPUs (Intel Xeon).", "Our DFT code, r²SCAN DFPT Γ-point phonons, permittivity and Born charges with their ground state (8 atoms, 5×5×5 k-mesh, 8×8×8 k-mesh for the density and further k-points of its own for the field's response): 42 s on 16 vCPUs (AMD EPYC).", "pydefect, finite-size charge corrections, 9 runs: 2 to 4 s each on 4 vCPUs, summing to 20 s.", "Its runs, timed or not, include those on the perfect crystal, and any on an element, but not those behind its hull of competing phases."]}}